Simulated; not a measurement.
{"formula": "BaIr2Al5", "space_group": "Immm", "property": "plasma frequency and Fermi velocity", "method": {"name": "r²SCAN", "program": "The DFT code and BoltzTraP2 26.3.1", "known_error": "In our tests on 28 metals, its plasma frequencies missed the measured ones by 13% in the median and were mostly too high, most of all in the magnets Fe and FeSn, at 1.7 and 2.6 times the measured."}, "notes": ["BoltzTraP2 interpolated the bands from 537 irreducible k-points. The sums over the Fermi surface are at 300 K, without spin–orbit coupling. The plasma frequency is Drude's, unscreened. All electrons are taken to have one mean free path λ, which isn't calculated. Correlations that make electrons heavier are left out."], "structure": {"cell": {"a": 4.247, "b": 7.249, "c": 10.876}, "sites": [["Ba", "2a", 0, 0, 0], ["Ir", "4j", 0.5, 0, 0.2851], ["Al", "2d", 0.5, 0, 0.5], ["Al", "8l", 0, 0.1871, 0.3147]], "relaxed_in": "r²SCAN", "starting_structure": "a calculated one from the Alexandria database"}, "values": {"plasma_frequency_eV": 4.18, "rms_fermi_velocity_1e5_m_per_s": 5.97, "resistivity_times_mean_free_path_1e-16_ohm_m2": 17.7, "lowest_plasma_frequency_eV": 2.98, "highest_plasma_frequency_eV": 5.31, "resistivity_times_mean_free_path_along_best_axis_1e-16_ohm_m2": 10.9, "resistivity_times_mean_free_path_along_worst_axis_1e-16_ohm_m2": 31.5}, "ground_state": {"method": "r²SCAN", "program": "dft", "energy_above_hull_meV_per_atom": 0, "magnetic_order": "none"}, "notes_on_the_results": {"notes": ["The plasma frequency is 5.31 eV along a, 3.93 along b and 2.98 along c, with a root mean square of 4.18. On their own k-mesh, these sums have 0.39 states per eV and atom at the Fermi level.", "The resistivity times λ is 10.9 × 10⁻¹⁶ Ω m² along a, 21.7 along b and 31.5 along c, with a harmonic mean of 17.7."]}, "run_times": {"this_property": ["r²SCAN single point with band energies (8 atoms, 288 k-points, bands at 98 k-points): 20 s on 4 vCPUs (AMD EPYC).", "r²SCAN single point with band energies, 4 runs (8 atoms, 288 k-points): from 12 s (bands at 320 k-points) to 17 s (bands at 537 k-points) on 16 vCPUs (AMD EPYC), summing to 58 s.", "BoltzTraP2, band interpolation and Boltzmann transport, 3 runs (8 atoms, 5 bands): from 6 s (221 irreducible k-points) to 15 s (537 irreducible k-points) on 4 vCPUs (Intel Xeon), summing to 29 s.", "Together these used 19 vCPU-minutes."]}}